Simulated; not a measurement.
{"formula": "Ba3LuYS6", "space_group": "R-3c", "property": "relaxed structure and formation energy", "method": {"name": "r²SCAN+rVV10", "program": "dft"}, "notes": ["A learned potential took the relaxation's first steps, and DFT finished it. No distortion of lower symmetry was looked for, except any that an order of spins or orbitals brings, so the crystal may be unstable against one.", "The hull is built from a list of measured and predicted phases of these elements, in the same method. Most of those were relaxed by a learned potential and then loosely by DFT, which in a few left the potential's cell as it was.", "In our tests the cohesive energies of 22 transition metals missed by 0.4 eV per atom on average, and a compound carries its elements' errors in proportion.", "Our list of phases has no other structure of this formula, so none was compared.", "The gap in r²SCAN+rVV10 is typically 20 to 30% too narrow, by our tests."], "structure": {"cell": {"a": 12.149, "c": 13.929}, "sites": [["Ba", "18e", 0.3776, 0, 0.25], ["Lu", "6b", 0, 0, 0], ["Y", "6a", 0, 0, 0.25], ["S", "36f", 0.0245, 0.1821, 0.3822]], "relaxed_in": "r²SCAN+rVV10", "before_relaxation": {"source": "a guess, made by putting other elements into another crystal's structure, and relaxing or resizing it with learned potentials", "space_group": "R-3c", "cell": {"a": 12.223, "c": 13.977}, "sites": [["Ba", "18e", 0.3774, 0, 0.25], ["Lu", "6b", 0, 0, 0], ["Y", "6a", 0, 0, 0.25], ["S", "36f", 0.0253, 0.1819, 0.3821]]}}, "values": {"formation_energy_eV_per_atom": -2.489, "energy_above_hull_meV_per_atom": 0, "cohesive_energy_eV_per_atom": 5.59, "band_gap_eV": 2.58, "gap_is_direct": false, "least_direct_gap_eV": 2.64, "density_g_per_cm3": 4.86, "volume_Å3_per_atom": 26.98, "magnetic_order": "none", "dimensions_of_bonding": 3, "is_polar": false, "nearest_neighbours_Å": {"Lu–S": 2.65, "Y–S": 2.78, "Ba–S": 3.14}, "neighbours": {"Ba": "8 S at 3.14 to 3.34 Å", "Lu": "6 S at 2.65 Å [LuS₆ octahedron, angles 86 to 94°]", "Y": "6 S at 2.78 Å [YS₆ trigonal prism]", "S": "1 Lu at 2.65 Å, 1 Y at 2.78 Å and 4 Ba at 3.14 to 3.34 Å"}, "shortest_distances_of_other_pairs_Å": {"Lu–Y": 3.48, "Ba–Lu": 3.98}, "lowest_mixture_of_other_formulas": [{"formula": "BaS", "space_group": "Fm-3m", "share_of_atoms": 0.364, "formation_energy_eV_per_atom": -2.448, "structure_is_from": "the Materials Project"}, {"formula": "BaLu2S4", "space_group": "Pnma", "share_of_atoms": 0.318, "formation_energy_eV_per_atom": -2.457, "structure_is_from": "the Materials Project"}, {"formula": "BaY2S4", "space_group": "Pnma", "share_of_atoms": 0.318, "formation_energy_eV_per_atom": -2.511, "structure_is_from": "the Materials Project"}], "energy_above_that_mixture_meV_per_atom": -18}, "notes_on_the_results": {"notes": ["Through its 8 S, Ba shares faces with 4 Ba and 2 Lu, edges with 4 Ba and 3 Y, and corners with 4 Ba, 2 Lu and 2 Y. Through its 6 S, Lu shares faces with 6 Ba and 2 Y, and corners with 6 Ba. Through its 6 S, Y shares faces with 2 Lu, edges with 9 Ba, and corners with 6 Ba.", "The formation energy is relative to bcc Ba, hcp Lu (ferromagnetic in r²SCAN+rVV10, unlike the real metal; the moments lower that metal by about 25 meV per Lu atom), hcp Y (ferromagnetic in r²SCAN+rVV10, unlike the real metal; the moments lower that metal by about 40 meV per Y atom) and orthorhombic S₈.", "The relaxed crystal is itself among the listed phases, one built by analogy with a form of Ba₃SmInS₆.", "No moments survive from a start with parallel spins.", "The band gap is indirect, from Γ to the zone-boundary point k = (0.5, 0.5, 0). The least direct gap lies at a point near k = (0.28, 0.28, 0). Here k is in the reciprocal axes of the conventional cell."], "on_the_method": {"known_error": "On compounds with a large volume per atom in our tests, it missed measured formation enthalpies by 0.06 eV per atom and volumes by 1.7% on average. Its competing phases and elements may have used any of our builds. Put on one zero, their energies agreed within 0.13 meV per atom in nine of ten, but about one magnetic run in fifty ended in another state."}}, "run_times": {"relaxation_and_ground_state": ["The learned potential PET-MAD, first guess at the structure, which DFT may not use (22 atoms): 13 s on 4 vCPUs (AMD EPYC).", "r²SCAN+rVV10 single point, 2 runs (22 atoms): 11 s (3×3×3 k-mesh, spin-polarised) and 11 s (80 k-points) on 16 vCPUs (Intel Xeon).", "r²SCAN+rVV10 relaxation (22 atoms, 3×3×3 k-mesh, 4 steps): 14 s on 16 vCPUs (Intel Xeon).", "r²SCAN+rVV10 single point with band energies, 2 runs (22 atoms, 3×3×3 k-mesh): 5 s (bands at 15 k-points) and 14 s (bands at 27 k-points) on 16 vCPUs.", "Together these used 16 vCPU-minutes."]}}